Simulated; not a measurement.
{"conductor": "Au (fcc)", "boundary": "Σ29 (520)[001] symmetric tilt boundary", "disorientation_deg": 43.6, "series": ["The resistance of grain boundaries in Au (fcc): symmetric tilt about [001]", "The resistance of the Σ29 (520)[001] symmetric tilt boundary in cubic conductors"], "method": "Landauer transmission at zero bias between two semi-infinite perfect crystals, from plane-wave PAW DFT in our DFT code, in r²SCAN, PBEsol, LAK (the meta-GGA of Lebeda, Aschebrock and Kümmel) and PBEsol+SOC (with spin–orbit coupling), all on one structure. The junction's potential comes from a slab of 284 atoms, with about 15 Å or more of each crystal, k-points that span 38 Å or more, a Gaussian smearing of 0.1 eV and no search for lower electronic states. Each crystal's potential comes from a bulk run of its own. The plane waves fade out smoothly around 420 eV in r²SCAN, 330 eV in PBEsol, 570 eV in LAK and 330 eV in PBEsol+SOC. The conductance per area, G, is averaged over the electrons' energies at 300 K, with the atoms at rest, and is summed over 755 inequivalent k-points in r²SCAN, which the program refined. With G₁ and G₂ the perfect crystals' ballistic conductances, the specific resistance is 1/G − (1/G₁ + 1/G₂)/2, a formula that takes the arriving electrons' directions to be randomised. 1 fΩ m² is 10⁻¹⁵ Ω m². In r²SCAN, PBEsol, LAK and PBEsol+SOC we left out the program's second self-consistent run, at 300 K and on refined k-points.", "structure_found_by": "The clean boundary is flat, ordered and at 0 K. 5,570 trials on interatomic potentials, ranked by the learned potential PET-MAD, proposed its forms. r²SCAN relaxed the best in a periodic bicrystal, whose boundaries are about 13 Å apart, and this is the lowest that ended soundly, or the simplest that ties with it. It was then set between two perfect crystals at r²SCAN's lattice, which were held at the offset of that bicrystal's grains, and r²SCAN relaxed the 25 Å between them again, in a slab with about 7 Å or more of each.", "tests": "On 15 ordered grain boundaries in 11 conductors, 25 Å of each crystal in the slab changed the resistance by at most 0.5%. Relaxing a region about 10 Å thicker around each of those boundaries changed its resistance by at most 2%. As a second code, SIESTA with TBtrans repeated 200 of our smaller ordered boundaries in PBEsol, on the same structures and by the same formula. Of those, 95 had a guest, and 183 were drawn at random. It gave no result on 2 more. Our DFT code's whole resistance differed from SIESTA's by a median 1.3%, and by at most 20%.", "lab_check": "This method missed its lab check. As a share of what measured polycrystals show for each boundary crossed, which is itself uncertain by up to twofold, the median resistance of clean coincidence boundaries was about 90% in Al, 20% in Cu and 20% in Ni. Against less certain measurements it was about 50% in Au and 80% in Mo. Aluminium's coherent twin resisted 9 times as much as in its one measurement, in each of two programs. Earlier studies by this method missed too, as real boundaries in bulk metals resisted more than the calculated ones.", "results": {"r²SCAN": {"specific_resistance_fOhm_m2": 0.256, "conductance_per_fOhm_m2": 0.7261, "perfect_crystal's_ballistic_conductance_per_fOhm_m2": 0.892, "percent_of_channels_reflected": 18.6, "program's_estimate_of_the_k_sum's_error_in_the_conductance_percent": 0.3}, "PBEsol": {"specific_resistance_fOhm_m2": 0.28, "conductance_per_fOhm_m2": 0.7139, "perfect_crystal's_ballistic_conductance_per_fOhm_m2": 0.892, "percent_of_channels_reflected": 20.0, "program's_estimate_of_the_k_sum's_error_in_the_conductance_percent": 0.4}, "LAK": {"specific_resistance_fOhm_m2": 0.233, "conductance_per_fOhm_m2": 0.7381, "perfect_crystal's_ballistic_conductance_per_fOhm_m2": 0.891, "percent_of_channels_reflected": 17.2, "program's_estimate_of_the_k_sum's_error_in_the_conductance_percent": 0.2}, "PBEsol+SOC": {"specific_resistance_fOhm_m2": 0.313, "conductance_per_fOhm_m2": 0.6967, "perfect_crystal's_ballistic_conductance_per_fOhm_m2": 0.891, "percent_of_channels_reflected": 21.8, "program's_estimate_of_the_k_sum's_error_in_the_conductance_percent": 0.4}}, "range_across_methods_as_percent_of_their_mean": 29.8, "resistivity_that_one_such_boundary_across_a_line_every_10_nm_would_add_uOhm_cm": {"r²SCAN": 2.56, "PBEsol": 2.8, "LAK": 2.33, "PBEsol+SOC": 3.13}, "copper_calculated_likewise": {"boundary": "Σ29 (520)[001] symmetric tilt boundary", "specific_resistance_fOhm_m2": {"r²SCAN": 0.147, "PBEsol": 0.147, "LAK": 0.151}, "this_boundary's_over_that": {"r²SCAN": 1.7, "PBEsol": 1.9, "LAK": 1.5}}, "the_boundary": {"about": "In r²SCAN, for the clean boundary in the periodic bicrystal. A bond joins atoms within 3.52 Å. An atom is disturbed if its neighbours lie, as a root mean square, over a tenth of the shortest bond from their places in either grain. The grains are distorted even in their middles, so the bicrystal's two boundaries interact. ", "lattice_constants_A": [4.124, 4.124, 4.124], "energy_J_m2": 0.416, "excess_volume_A3_per_A2": 0.36, "repeat's_area_A2": 91.6, "the_boundary's_plane_is": "no mirror or glide plane", "disturbed_atoms_per_nm2": 36.0, "net_bonds_missing_per_nm2": 18.6, "shortest_distances_A": {"bicrystal": {"Au–Au": 2.7}, "bulk": {"Au–Au": 2.92}}}, "its_electrons": {"method": "r²SCAN", "percent_reflected_at_0.15_eV_below_the_Fermi_level_at_it_and_0.15_eV_above": [18, 19, 19], "least_and_most_Bader_charge_e": {"between_the_crystals": {"Au": [-0.03, 0.02]}, "in_the_lower_crystal": {"Au": 0.0}}}, "structure": {"repeat_in_the_plane_A": [[8.249, 0.0, 0.0], [2.0622, 11.1055, 0.0]], "lower_crystal": {"fills_the_heights_below_A": 0.086, "vectors_A": [[-4.1245, 0.0, 0.0], [-2.0622, -11.1055, 0.0], [2.0622, 4.5954, 0.3829]], "atoms_A": [["Au", 8.264, 10.192, 6.404]]}, "atoms_between_A": [["Au", 4.138, 3.294, 0.282], ["Au", 8.262, 3.295, 0.281], ["Au", 6.2, 7.899, 0.66], ["Au", 2.077, 7.898, 0.661], ["Au", 6.198, 1.381, 1.049], ["Au", 2.074, 1.382, 1.047], ["Au", 8.261, 5.985, 1.419], ["Au", 4.134, 5.984, 1.419], ["Au", 2.072, 10.575, 1.808], ["Au", 6.198, 10.576, 1.809], ["Au", 2.071, 4.064, 2.186], ["Au", 6.196, 4.064, 2.182], ["Au", 4.136, 8.665, 2.579], ["Au", 8.257, 8.664, 2.58], ["Au", 4.128, 2.142, 2.965], ["Au", 8.26, 2.141, 2.961], ["Au", 6.193, 6.752, 3.332], ["Au", 2.068, 6.755, 3.335], ["Au", 6.192, 0.224, 3.739], ["Au", 2.071, 0.225, 3.737], ["Au", 8.253, 4.833, 4.088], ["Au", 4.13, 4.833, 4.086], ["Au", 2.072, 9.425, 4.495], ["Au", 6.193, 9.426, 4.507], ["Au", 2.064, 2.913, 4.869], ["Au", 6.193, 2.908, 4.85], ["Au", 4.141, 7.514, 5.259], ["Au", 8.245, 7.515, 5.259], ["Au", 4.13, 0.988, 5.651], ["Au", 8.257, 0.977, 5.641], ["Au", 6.191, 5.603, 6.006], ["Au", 2.065, 5.613, 5.988], ["Au", 8.252, 10.176, 6.441], ["Au", 4.14, 10.172, 6.447], ["Au", 4.153, 3.695, 6.744], ["Au", 8.221, 3.676, 6.76], ["Au", 2.075, 8.28, 7.151], ["Au", 6.184, 8.273, 7.222], ["Au", 6.212, 1.764, 7.525], ["Au", 2.044, 1.75, 7.534], ["Au", 8.193, 6.36, 7.933], ["Au", 4.173, 6.373, 7.942], ["Au", 2.084, 10.88, 8.361], ["Au", 6.19, 10.927, 8.344], ["Au", 2.037, 4.421, 8.57], ["Au", 6.2, 4.505, 8.743], ["Au", 8.253, 8.989, 9.146], ["Au", 4.134, 9.004, 9.212], ["Au", 4.18, 2.583, 9.361], ["Au", 8.178, 2.53, 9.511], ["Au", 2.04, 7.048, 9.691], ["Au", 6.183, 7.123, 10.088], ["Au", 6.261, 0.542, 10.133], ["Au", 2.031, 0.567, 10.159], ["Au", 4.068, 5.299, 10.663], ["Au", 8.261, 5.26, 10.695], ["Au", 6.243, 9.8, 11.105], ["Au", 2.066, 3.333, 11.15], ["Au", 6.121, 3.642, 11.468], ["Au", 2.081, 10.181, 11.582], ["Au", 8.662, 7.883, 11.756], ["Au", 3.637, 7.85, 11.772], ["Au", 4.219, 1.363, 11.861], ["Au", 6.876, 1.308, 12.717], ["Au", 1.589, 1.177, 12.829], ["Au", 1.998, 5.797, 12.833], ["Au", 6.147, 7.72, 12.945], ["Au", 8.427, 3.691, 13.22], ["Au", 3.847, 3.737, 13.294], ["Au", 8.159, 9.83, 13.642], ["Au", 4.115, 9.698, 13.746], ["Au", 6.162, 5.13, 13.988], ["Au", 4.066, 0.6, 14.503], ["Au", 3.949, 6.895, 14.572], ["Au", 8.329, 6.937, 14.57], ["Au", 8.228, 0.353, 14.845], ["Au", 6.144, 2.49, 15.16], ["Au", 2.027, 2.55, 15.212], ["Au", 2.002, 8.776, 15.49], ["Au", 6.183, 8.889, 15.536], ["Au", 8.215, 4.373, 15.937], ["Au", 4.095, 4.397, 15.976], ["Au", 8.125, 10.853, 16.416], ["Au", 4.182, 10.817, 16.449], ["Au", 2.013, 6.207, 16.597], ["Au", 6.163, 6.274, 16.634], ["Au", 4.091, 1.729, 17.145], ["Au", 8.215, 1.749, 17.215], ["Au", 4.085, 8.114, 17.399], ["Au", 8.226, 8.136, 17.416], ["Au", 2.035, 3.623, 17.884], ["Au", 6.15, 3.619, 17.894], ["Au", 2.029, 10.087, 18.203], ["Au", 6.163, 10.051, 18.287], ["Au", 8.225, 5.512, 18.616], ["Au", 4.09, 5.518, 18.629], ["Au", 2.041, 0.913, 19.054], ["Au", 6.156, 0.913, 19.051], ["Au", 2.035, 7.418, 19.352], ["Au", 6.161, 7.395, 19.355], ["Au", 8.225, 2.85, 19.834], ["Au", 4.095, 2.836, 19.815], ["Au", 8.238, 9.318, 20.143], ["Au", 4.083, 9.314, 20.135], ["Au", 6.16, 4.752, 20.563], ["Au", 2.038, 4.756, 20.561], ["Au", 4.1, 0.129, 20.938], ["Au", 8.224, 0.133, 20.926], ["Au", 4.097, 6.661, 21.304], ["Au", 8.226, 6.66, 21.3], ["Au", 2.038, 2.06, 21.716], ["Au", 6.161, 2.06, 21.715], ["Au", 2.04, 8.565, 22.065], ["Au", 6.163, 8.562, 22.05], ["Au", 8.228, 3.988, 22.48], ["Au", 4.103, 3.984, 22.475], ["Au", 8.229, 10.479, 22.842], ["Au", 4.101, 10.478, 22.84], ["Au", 6.167, 5.901, 23.235], ["Au", 2.043, 5.901, 23.237], ["Au", 4.104, 1.29, 23.617], ["Au", 8.23, 1.291, 23.616], ["Au", 4.108, 7.809, 23.991], ["Au", 8.229, 7.808, 23.989], ["Au", 2.047, 3.21, 24.381], ["Au", 6.169, 3.21, 24.381], ["Au", 2.045, 9.716, 24.753], ["Au", 6.17, 9.714, 24.749]], "upper_crystal": {"fills_the_heights_above_A": 24.953, "vectors_A": [[4.1245, 0.0, 0.0], [2.0622, 11.1055, 0.0], [-2.0622, -4.5954, 0.3829]], "atoms_A": [["Au", 2.047, 0.913, 19.018]]}}, "run_times": ["r²SCAN relaxation between two leads, in our DFT code (200 atoms): 1,140 s on 32 vCPUs (AMD EPYC 9755).", "r²SCAN transmission in our DFT code (284 atoms): 777 s on one H100.", "PBEsol transmission in our DFT code (284 atoms): 603 s on one H100.", "LAK transmission in our DFT code (284 atoms): 1,202 s on one H100.", "PBEsol+SOC transmission in our DFT code (284 atoms): 5,385 s on one H100."]}